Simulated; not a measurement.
{"step": "O3* → O2* + O*", "covered_by": "Cl*, 4 in the cell, or 4.0 a nm²", "face": "Rh(111)", "about": "Part of a network of reactions for the thermal atomic layer deposition of Rh on itself. The slab was cut from the crystal at rev-vdW-DF2's lattice (a = 3.811 Å), and is 6.6 Å thick, with its lowest 50% of atoms held. In rev-vdW-DF2's tests of this slab with Cl, CO and an adatom, a finer k-mesh than the energies' moved an energy of adsorption by up to 0.01 eV (0.6%), a wider cell (where the site was the same) by 0.04 eV (2.1%), and more held layers by 0.06 eV (3.0%), where the percentages are of those energies' mean size. The clean slab has no moment in rev-vdW-DF2, but r²SCAN+rVV10 has a magnetic state that is 3 meV an atom lower, which isn't used.", "method": "Plane-wave PAW DFT in our DFT code. rev-vdW-DF2 made the structures and vibrations, from starts that learned potentials proposed, and r²SCAN+rVV10, optB88-vdW and RPBE are single points on those structures. optB88-vdW is close kin to rev-vdW-DF2, so their agreement shows little. RPBE has no dispersion, so it binds large fragments too weakly, to the slab and to each other. A star marks what is adsorbed. Energies are electronic, with no zero-point energy unless they say so. PET-MAD ran with D3 dispersion. The slab is Rh64, with its lowest 32 atoms held, in a cell of 1.01 nm² by 22.5 Å, with a dipole correction. Its k-mesh is 2×2 shifted for structures and 3×3 shifted for energies, which are extrapolated from a Gaussian smearing of 0.2 eV. Each energy had a search for lower electronic states. rev-vdW-DF2's also tested for a magnet, and the other methods have spin only where it found one. In a bond or a structure the slab's atoms are marked (s) and the layer's (l), and z is from the slab's highest atom under the layer alone. Atoms count as bonded within 1.22 times the sum of their covalent radii plus 0.1 Å, and hollows of different stacking aren't told apart. Wavenumbers are with the slab held still, so by the reduced mass the stretch of a bond to one of its atoms is too low, by up to about half where that atom is much the lighter. The layer is held still too, so the stretch of a heavy atom's bond to one of its light atoms can be several times too low. The layer's copies are spectators, and whatever the equation names is added to them. Every structure has that same count, which stay whole on the slab but are arranged anew, and its energy is taken against the layer alone, as its own search arranged it, which needn't be the lowest way. What is added can squeeze the spectators into the rest of a small cell, which can cost more than on a wide face at this coverage. Only a metal atom that is added, bare or in a complex, may bond to spectators, and not if one of its ligands is their like. Any other bond to one counts as another species, and so as another step. Whether such a layer would form, or last at a process's temperature, isn't tested here. Each reactant and product is at its lowest found, in a cell of its own with the whole layer. But O3* was sought by landing the free molecule, so a lower form may lie behind a barrier. A path may pass through such a form, and the values still count from the given one.", "the_layer_alone_in_rev-vdW-DF2": {"copies_by_their_bonds": {"Cl to 3 Rh": 4}}, "search": "The learned potential PET-MAD began 18 scans and 40 guesses with the bonds half made, tried tops in 112 further arrangements of the spectators, and refined the lowest. DFT tried 4 of its lowest paths, and a lower one may exist. Moves between sites, of the spectators too, are taken to be faster than the step.", "known_errors": ["Against 15 barriers of small molecules on Ru, Rh, Ir and NiAl, derived from measurements (three are those of functionals that match molecular beams, one of them RPBE), the mean absolute error was 0.41 eV (46% of the mean size) in rev-vdW-DF2, 0.50 (55%) in r²SCAN+rVV10, 0.35 (39%) in optB88-vdW and 0.16 (18%) in RPBE. On average rev-vdW-DF2 put the 7 from the gas 0.56 eV (77%) too low, the 5 splittings on the surface 0.29 eV (31%) too low and the 3 recombinations 0.28 eV (22%) too high. In rev-vdW-DF2, 29 differences between them of over 0.2 eV (0.87 on average) were 58% off, and 86% had the right sign. So rev-vdW-DF2 missed our pass mark (0.2 eV and 25%, with differences under 50% off and 85% right in sign). RPBE met it. Trends between faces are barely tested. No measured case had a halogen, a precursor or a large ligand, or was on Mo or a silicide.", "That check is of clean faces. Among spectators only two values were checked, water's binding among O on Ru and CO's barrier to burning among O on Rh (with 0.44 of a layer, against the measured 0.5), and the mean absolute error was 0.18 eV (20% of the mean size) in rev-vdW-DF2, 0.33 (37%) in r²SCAN+rVV10, 0.18 (21%) in optB88-vdW and 0.27 (30%) in RPBE. These are too few for a pass.", "A lower arrangement may exist. A fragment that is no step's reactant has seldom had such a start.", "Of 161 random states and tops on covered faces, a search twice as long from another seed found one lower by over 0.1 eV for 29 (18%), by 1.12 eV at most, and only a higher one for 25. It found one for 1 of the 2 that had none.", "In 14 random cases with no spin in the narrower cells, VASP's r²SCAN+rVV10 gave the saddles' heights over their two ends within 0.008 eV of this program's on average (1.0% of their mean size), and 0.04 eV at worst."], "outcome": "In DFT a rough band between a minimum of the reactants and one of the products showed no saddle above both, so the top is the highest minimum on it.", "top_above_the_reactants_eV": {"covered": {"r²SCAN+rVV10": 0.09, "optB88-vdW": 0.09, "RPBE": 0.13}}, "top_above_the_free_molecule_eV": {"covered": {"r²SCAN+rVV10": -2.75, "optB88-vdW": -2.49, "RPBE": -1.31, "signs": "agree"}}, "top_above_the_products_eV": {"covered": {"r²SCAN+rVV10": 2.48, "RPBE": 2.27}}, "reaction_energy_eV": {"covered": {"rev-vdW-DF2": -2.26, "r²SCAN+rVV10": -2.39, "optB88-vdW": -2.27, "RPBE": -2.14, "range": "0.25 eV, 11% of their mean size (0.13 eV without RPBE)", "signs": "agree"}}, "rates": {"about": "By transition-state theory, at kT/h over the highest in free energy of the top and the two sides, with no tunnelling, diffusion or count of equivalent paths. Where two fragments meet, a constant is per site, and is to be multiplied by both coverages. The adsorbate's atoms vibrate harmonically on a rigid slab, with imaginary modes and those under 50 cm⁻¹ raised to that, which understates the entropy of what is loosely bound. They leave out the layer's own vibrations and the entropy of its arrangements.", "°C": [200, 300, 400], "forward": {"rev-vdW-DF2_zero_point_change_to_the_top_eV": -0.01, "rev-vdW-DF2_prefactor_over_the_top_at_300_°C_per_s": "3.2e+13", "log10_rate_constant_per_s": {"rev-vdW-DF2": [12.3, 12.6, 12.8], "r²SCAN+rVV10": [12.6, 12.9, 13.0], "optB88-vdW": [12.6, 12.8, 13.0], "RPBE": [12.1, 12.4, 12.7], "range": [0.5, 0.5, 0.3], "range_without_RPBE": [0.3, 0.3, 0.2]}}, "backward": {"rev-vdW-DF2_zero_point_change_to_the_top_eV": -0.04, "rev-vdW-DF2_prefactor_over_the_top_at_300_°C_per_s": "1.3e+14", "log10_rate_constant_per_s": {"rev-vdW-DF2": [-11.0, -6.5, -3.3], "r²SCAN+rVV10": [-12.0, -7.3, -4.0], "optB88-vdW": [-10.7, -6.3, -3.1], "RPBE": [-9.8, -5.5, -2.5], "range": [2.2, 1.8, 1.5], "range_without_RPBE": [1.3, 1.0, 0.9]}}, "from_the_gas": {"about": "Of an ideal gas that is trapped at every collision, and then either leaves or takes this step, on 15 sites a nm². It assumes a free way to where the path begins, which may be a ready hole in the layer, so the real chance may be orders of magnitude lower.", "collisions_per_site_and_s_at_10_Pa": [12000.0, 11000.0, 9800.0], "log10_chance_per_collision_if_the_way_in_is_free": {"rev-vdW-DF2": [0.0, 0.0, 0.0], "r²SCAN+rVV10": [0.0, 0.0, 0.0], "optB88-vdW": [0.0, 0.0, 0.0], "RPBE": [0.0, 0.0, 0.0], "range": [0.0, 0.0, 0.0], "range_without_RPBE": [0.0, 0.0, 0.0]}}}, "in_rev-vdW-DF2": {"apart": {"O3*": "O to 1 Rh; O to 2 Rh", "O*": "O to 3 Rh", "O2*": "O to 1 Rh (×2)"}, "along_the_path": {"before": {"eV_against_the_top_on_the_structures_mesh": 0.0, "parting_O1–O2_Å": 1.45, "bonded": "O to 1 Rh (×3)"}, "top": {"eV_against_the_top_on_the_structures_mesh": 0.0, "parting_O1–O2_Å": 1.45, "bonded": "O to 1 Rh (×3)"}, "after": {"eV_against_the_top_on_the_structures_mesh": -2.34, "parting_O1–O2_Å": 3.33, "bonded": "O to 3 Rh; O to 1 Rh (×2)"}}, "at_the_top": {"bonds_to_the_slab_Å": {"O1–Rh(s)": [1.99], "O2–Rh(s)": [2.2], "O3–Rh(s)": [1.98]}, "own_bonds_Å": {"O1–O2": 1.45, "O2–O3": 1.47}, "bader_charge_e": -0.84, "bader_charges_e": {"O1": -0.37, "O2": -0.09, "O3": -0.38}, "work_function_eV": {"the_layer_alone": 5.21, "with_it": 5.71}, "wavenumbers_cm-1": "184i 112 121 200 331 437 484 526 667", "to_the_nearest_spectators_Å": ["O1–Cl(l) 3.67", "O1–Cl(l) 4.22", "O2–Cl(l) 4.41"], "structure_Å": "O1 0.00 0.00 1.93; O2 1.17 -0.85 2.01; O3 2.35 0.03 1.94; Rh(s) -0.17 0.51 0.02; Rh(s) 1.19 -1.76 0.01; Rh(s) 2.55 0.52 0.03; Cl(l) -0.07 3.67 1.88; Cl(l) -4.21 -0.24 1.84; Cl(l) 1.79 -5.22 1.98"}}, "notes": ["On the clean face's lowest proposed path DFT found no saddle, as it only falls towards the products, so there is no top to compare."], "doubts": ["The barrier to getting through the layer from the gas has no estimate here, and may be what limits this step.", "Some of these results are doubtful; see the notes after them."], "notes_on_the_results": {"doubts": ["In rev-vdW-DF2 5 of 6 starts of O3* didn't stay as they were. The lowest of those became O2* + O*, 2.04 eV below the given state, which may be short-lived.", "On PET-MAD 30 of 56 starts of O3* broke up, so it may split where it reaches the slab, as most of those starts put it in a ready hole in the layer. Its state is only the lowest that stayed whole.", "In rev-vdW-DF2 1 of 3 starts of O2* on the clean face didn't stay as they were. The lowest of those became 2 O*, 2.59 eV below the given state, which may be short-lived.", "The top has an imaginary mode, of 184i cm⁻¹, so a lower structure may lie near."]}, "run_times": ["a search for a fragment's layers with the learned potential PET-MAD (80 atoms): 1,320 s on 16 vCPUs (AMD EPYC).", "anneals by molecular dynamics, and relaxations with a learned potential, and not DFT (68 atoms): 90 s on one shared H100.", "relaxations with a learned potential, and not DFT (68 atoms): 1 s on one shared H100.", "rev-vdW-DF2 relaxation of a slab in our DFT code, 4 runs (68 atoms): 31 to 46 s each on 16 vCPUs (AMD EPYC).", "rev-vdW-DF2 single point on a slab in our DFT code, with a search for lower electronic states, 3 runs (68 to 71 atoms): 21 to 304 s each on 16 vCPUs (AMD EPYC).", "a search for a fragment's poses with the learned potential PET-MAD (67 atoms): 278 s on 16 vCPUs (AMD EPYC).", "a search for a step's saddles with the learned potential PET-MAD, 2 runs (67 to 71 atoms): 606 to 1,925 s each on 16 vCPUs (AMD EPYC, Intel Xeon).", "a search for a fragment's poses among spectators with the learned potential PET-MAD (71 atoms): 564 s on 16 vCPUs (AMD EPYC).", "rev-vdW-DF2 search for a saddle and its ends in our DFT code, with the learned potential PET-MAD choosing the steps (71 atoms): 4,049 s on 16 vCPUs (Intel Xeon).", "r²SCAN+rVV10 single point on a slab in our DFT code, with a search for lower electronic states, 2 runs (68 to 71 atoms): 103 to 162 s each on 16 vCPUs (AMD EPYC).", "optB88-vdW single point on a slab in our DFT code, with a search for lower electronic states, 2 runs (68 to 71 atoms): 36 to 89 s each on 16 vCPUs (AMD EPYC, Intel Xeon).", "RPBE single point on a slab in our DFT code, with a search for lower electronic states, 2 runs (68 to 71 atoms): 30 to 130 s each on 16 vCPUs (AMD EPYC, Intel Xeon).", "rev-vdW-DF2 force constants of an adsorbate by finite differences in our DFT code (71 atoms): 285 s on 16 vCPUs (AMD EPYC)."]}